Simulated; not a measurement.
{"formula": "BaSr6Ca5", "space_group": "Immm", "property": "Bader charges", "method": {"name": "r²SCAN, with Bader's analysis of the density", "program": "our DFT code", "known_error": "In our tests on over 100 crystals, our DFT code's and VASP's mean charges of an element differed by 0.01 e in the median, and by about 0.3 e at most, in perchlorates, where our DFT code's match a calculation with all the electrons."}, "notes": ["Sites are numbered by element in the order of the structure's list, and are given only where an element's atoms differ by 0.05 e or more.", "A Bader charge is not an oxidation state: in a salt it's usually smaller, and in an alloy it also counts how the atoms share the space.", "Our own script averages the atoms' charges, and gives any maximum of the density on a bond between two like atoms of a non-metal or metalloid to those atoms.", "Electrons between the atoms, as in an electride, count as an atom's unless the density has a maximum there."], "caution": "The crystal's structure or ground state is in some doubt; see the notes after the results.", "values": {"mean_charges_e": {"Ba": 0.48, "Sr": 0.67, "Ca": -0.9}, "charges_of_unlike_sites_e": {"Ca1": -0.92, "Ca2": -0.72, "Ca3": -1.07}, "mean_basin_volumes_Å3": {"Ba": 48.6, "Sr": 38.8, "Ca": 67.6}}, "structure": {"cell": {"a": 5.943, "b": 11.765, "c": 17.71}, "sites": [["Ba", "2a", 0, 0, 0], ["Sr", "4h", 0, 0.2372, 0.5], ["Sr", "8l", 0, 0.2561, 0.1683], ["Ca", "2d", 0.5, 0, 0.5], ["Ca", "4i", 0, 0, 0.3292], ["Ca", "4j", 0.5, 0, 0.1697]], "relaxed_in": "r²SCAN", "starting_structure": "a calculated one from the Alexandria database"}, "ground_state": {"method": "r²SCAN", "program": "our DFT code", "energy_above_hull_meV_per_atom": 35, "magnetic_order": "ferromagnetic", "kind_of_order_is_decided_in_this_method": false}, "notes_on_the_results": {"notes": ["The remaining notes are on the crystal's structure and ground state.", "The magnetic order is undecided, since the lowest states are too close to rank with confidence. DFT often gives a metal weak moments that the real one lacks, so this one's may not be real."]}, "run_times": {"this_property": ["Our DFT code, r²SCAN single point with Bader charges (12 atoms, 144 k-points, spin-polarised): 77 s on 16 vCPUs (AMD EPYC)."]}}